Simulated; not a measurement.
{"conductor": "Re (hcp)", "boundary": "(21-34) twin boundary", "disorientation_deg": 81, "series": ["The resistance of grain boundaries in Re (hcp): twins by 180° about the boundary's normal", "The resistance of the (21-34) twin boundary in hcp conductors"], "method": "Landauer transmission at zero bias between two semi-infinite perfect crystals, from plane-wave PAW DFT in our DFT code, in r²SCAN, PBEsol, LAK (the meta-GGA of Lebeda, Aschebrock and Kümmel) and PBEsol+SOC (with spin–orbit coupling), all on one structure. The junction's potential comes from a slab of 139 atoms, with about 15 Å or more of each crystal, k-points that span 38 Å or more, a Gaussian smearing of 0.1 eV and no search for lower electronic states. Each crystal's potential comes from a bulk run of its own. The plane waves fade out smoothly around 420 eV in r²SCAN, 330 eV in PBEsol, 570 eV in LAK and 330 eV in PBEsol+SOC. The conductance per area, G, is averaged over the electrons' energies at 300 K, with the atoms at rest, and is summed over 579 inequivalent k-points in r²SCAN, which the program refined. With G₁ and G₂ the perfect crystals' ballistic conductances, the specific resistance is 1/G − (1/G₁ + 1/G₂)/2, a formula that takes the arriving electrons' directions to be randomised. 1 fΩ m² is 10⁻¹⁵ Ω m². In r²SCAN, PBEsol, LAK and PBEsol+SOC we left out the program's second self-consistent run, at 300 K and on refined k-points.", "structure_found_by": "The clean boundary is flat, ordered and at 0 K. 7,019 trials on interatomic potentials, ranked by the learned potential PET-MAD, proposed its forms. r²SCAN relaxed the best in a periodic bicrystal, whose boundaries are about 12 Å apart, and this is the lowest that ended soundly, or the simplest that ties with it. It was then set between two perfect crystals at r²SCAN's lattice, which were held at the offset of that bicrystal's grains, and r²SCAN relaxed the 19 Å between them again, in a slab with about 7 Å or more of each.", "tests": "On 15 ordered grain boundaries in 11 conductors, 25 Å of each crystal in the slab changed the resistance by at most 0.5%. Relaxing a region about 10 Å thicker around each of those boundaries changed its resistance by at most 2%. As a second code, SIESTA with TBtrans repeated 200 of our smaller ordered boundaries in PBEsol, on the same structures and by the same formula. Of those, 95 had a guest, and 183 were drawn at random. It gave no result on 2 more. Our DFT code's whole resistance differed from SIESTA's by a median 1.3%, and by at most 20%.", "lab_check": "This method missed its lab check. As a share of what measured polycrystals show for each boundary crossed, which is itself uncertain by up to twofold, the median resistance of clean coincidence boundaries was about 90% in Al, 20% in Cu and 20% in Ni. Against less certain measurements it was about 50% in Au and 80% in Mo. Aluminium's coherent twin resisted 9 times as much as in its one measurement, in each of two programs. Earlier studies by this method missed too, as real boundaries in bulk metals resisted more than the calculated ones.", "doubts": ["Some of these results are doubtful; see the notes after them."], "results": {"r²SCAN": {"specific_resistance_fOhm_m2": 1.11, "conductance_per_fOhm_m2": 0.5275, "perfect_crystal's_ballistic_conductance_per_fOhm_m2": 1.27, "percent_of_channels_reflected": 58.6, "program's_estimate_of_the_k_sum's_error_in_the_conductance_percent": 0.8}, "PBEsol": {"specific_resistance_fOhm_m2": 1.06, "conductance_per_fOhm_m2": 0.548, "perfect_crystal's_ballistic_conductance_per_fOhm_m2": 1.3, "percent_of_channels_reflected": 58.0, "program's_estimate_of_the_k_sum's_error_in_the_conductance_percent": 0.7}, "LAK": {"specific_resistance_fOhm_m2": 1.23, "conductance_per_fOhm_m2": 0.4836, "perfect_crystal's_ballistic_conductance_per_fOhm_m2": 1.19, "percent_of_channels_reflected": 59.5, "program's_estimate_of_the_k_sum's_error_in_the_conductance_percent": 0.7}, "PBEsol+SOC": {"specific_resistance_fOhm_m2": 1.49, "conductance_per_fOhm_m2": 0.3998, "perfect_crystal's_ballistic_conductance_per_fOhm_m2": 0.987, "percent_of_channels_reflected": 59.5, "program's_estimate_of_the_k_sum's_error_in_the_conductance_percent": 0.7}}, "range_across_methods_as_percent_of_their_mean": 35.1, "resistivity_that_one_such_boundary_across_a_line_every_10_nm_would_add_uOhm_cm": {"r²SCAN": 11.1, "PBEsol": 10.6, "LAK": 12.3, "PBEsol+SOC": 14.9}, "copper_calculated_likewise": {"boundary": "Σ5 (210)[001] symmetric tilt boundary", "specific_resistance_fOhm_m2": {"r²SCAN": 0.142, "PBEsol": 0.14, "LAK": 0.146}, "this_boundary's_over_that": {"r²SCAN": 7.8, "PBEsol": 7.6, "LAK": 8.4}}, "the_boundary": {"about": "In r²SCAN, for the clean boundary in the periodic bicrystal. A bond joins atoms within 3.32 Å. An atom is disturbed if its neighbours lie, as a root mean square, over a tenth of the shortest bond from their places in either grain.", "lattice_constants_A": [2.758, 2.758, 4.462], "energy_J_m2": 1.621, "excess_volume_A3_per_A2": 0.16, "repeat's_area_A2": 41.9, "the_boundary's_plane_is": "no mirror or glide plane", "disturbed_atoms_per_nm2": 40.6, "net_bonds_missing_per_nm2": 4.8, "shortest_distances_A": {"bicrystal": {"Re–Re": 2.47}, "bulk": {"Re–Re": 2.74}}}, "its_electrons": {"method": "r²SCAN", "percent_reflected_at_0.15_eV_below_the_Fermi_level_at_it_and_0.15_eV_above": [60, 58, 58], "least_and_most_Bader_charge_e": {"between_the_crystals": {"Re": [-0.06, 0.03]}, "in_the_lower_crystal": {"Re": 0.0}}}, "structure": {"repeat_in_the_plane_A": [[6.5371, 0.0, 0.0], [-3.0456, 6.4082, 0.0]], "lower_crystal": {"fills_the_heights_below_A": 3.151, "vectors_A": [[-6.5371, 0.0, 0.0], [3.0456, -6.4082, 0.0], [1.7457, 2.0169, 0.7018]], "atoms_A": [["Re", -0.428, 7.998, 7.245], ["Re", 0.513, 5.705, 6.075]]}, "atoms_between_A": [["Re", 3.563, 4.037, 3.27], ["Re", 0.872, 4.323, 3.735], ["Re", -1.232, 6.057, 3.978], ["Re", 2.622, 6.336, 4.43], ["Re", 3.562, 1.66, 4.675], ["Re", 0.879, 1.95, 5.132], ["Re", -1.223, 3.681, 5.373], ["Re", 2.629, 3.949, 5.831], ["Re", 0.537, 5.691, 6.063], ["Re", -2.179, 5.982, 6.553], ["Re", 5.319, 1.304, 6.769], ["Re", 2.619, 1.6, 7.266], ["Re", 0.519, 3.318, 7.501], ["Re", 4.354, 3.57, 7.974], ["Re", 2.283, 5.339, 8.14], ["Re", -0.467, 5.629, 8.597], ["Re", 0.508, 0.99, 8.927], ["Re", 4.464, 1.179, 9.349], ["Re", 2.33, 2.929, 9.63], ["Re", -0.428, 3.265, 10.115], ["Re", 3.998, 4.98, 10.231], ["Re", 1.26, 5.154, 10.604], ["Re", 2.327, 0.634, 10.887], ["Re", 4.121, 2.447, 11.643], ["Re", -0.256, 0.938, 11.668], ["Re", -1.554, 5.26, 12.581], ["Re", 2.627, 4.226, 12.613], ["Re", 0.98, 6.224, 12.861], ["Re", -0.034, 3.366, 13.023], ["Re", 1.906, 1.704, 13.428], ["Re", 4.518, 1.919, 14.2], ["Re", 3.383, 6.366, 14.299], ["Re", -0.412, 6.081, 14.967], ["Re", 1.697, 4.332, 15.003], ["Re", 4.359, 4.123, 15.422], ["Re", 0.068, 2.346, 15.671], ["Re", 2.654, 2.075, 16.172], ["Re", 4.761, 0.327, 16.438], ["Re", 0.865, 0.073, 16.899], ["Re", -0.073, 4.69, 17.127], ["Re", 2.625, 4.443, 17.583], ["Re", 4.734, 2.732, 17.782], ["Re", 0.893, 2.429, 18.287], ["Re", 2.985, 0.703, 18.501], ["Re", 5.674, 0.423, 18.982], ["Re", -1.81, 5.095, 19.226], ["Re", 0.884, 4.808, 19.699], ["Re", 2.994, 3.08, 19.929], ["Re", -0.871, 2.792, 20.378], ["Re", 1.247, 1.059, 20.63], ["Re", 3.92, 0.781, 21.081], ["Re", 2.987, 5.451, 21.326], ["Re", -0.868, 5.168, 21.789]], "upper_crystal": {"fills_the_heights_above_A": 21.908, "vectors_A": [[6.5371, 0.0, 0.0], [-3.0456, 6.4082, 0.0], [-1.7457, -2.0169, 0.7018]], "atoms_A": [["Re", 3.92, -1.59, 19.686], ["Re", 2.979, 0.704, 18.516]]}}, "notes_on_the_results": {"doubts": ["In the transmission's longer slab r²SCAN leaves a force of 0.10 eV/Å on a relaxed atom."]}, "run_times": ["r²SCAN relaxation between two leads, in our DFT code (93 atoms): 130 s on 32 vCPUs (AMD EPYC).", "r²SCAN transmission in our DFT code (139 atoms): 5,722 s on 32 vCPUs (Intel Xeon).", "PBEsol transmission in our DFT code (139 atoms): 201 s on one H100.", "LAK transmission in our DFT code (139 atoms): 3,473 s on 32 vCPUs (Intel Xeon).", "PBEsol+SOC transmission in our DFT code (139 atoms): 1,035 s on one H100."]}